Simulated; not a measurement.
{"formula": "LaSc7", "space_group": "Fm-3m", "property": "a calculation that gave no result", "of": {"calculation": "magnetocrystalline anisotropy", "settings": {"functional": "r2SCAN", "self-consistent": false}}, "method": {"name": "magnetocrystalline anisotropy, for the crystal as relaxed in r²SCAN", "program": "dft"}, "caution": "The crystal's structure or ground state is in some doubt; see the notes after the results.", "structure": {"cell": {"a": 9.43}, "sites": [["La", "4a", 0, 0, 0], ["Sc", "4b", 0.5, 0.5, 0.5], ["Sc", "24d", 0, 0.25, 0.25]], "relaxed_in": "r²SCAN", "starting_structure": "a calculated one from the Alexandria database"}, "ground_state": {"method": "r²SCAN", "program": "dft", "energy_above_hull_meV_per_atom": 101, "magnetic_order": "antiferromagnetic"}, "notes_on_the_results": {"notes": ["The anisotropy is not settled, since the spins' response to spin–orbit coupling could not be solved.", "The remaining notes are on the crystal's structure and ground state.", "DFT often gives a metal weak moments that the real one lacks, so this one's may not be real.", "In its magnetic order, a distortion strains the crystal by up to 1.3%, which is averaged out in the structure that is given."]}, "run_times": {"this_calculation": ["r²SCAN single point with force-theorem magnetic anisotropy, stopped by an error (16 atoms, 108 k-points, spin-polarised): 3.1 min on 16 vCPUs (AMD EPYC)."]}}